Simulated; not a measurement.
{"formula": "YB12", "space_group": "Fm-3m", "property": "shifts of the vibrations at Γ with pressure", "method": {"name": "harmonic modes at Γ, from force constants by perturbation theory in r²SCAN, in cells with 2% less and more volume, with the shape and atoms relaxed", "program": "The DFT code, with our own scripts for the modes and their slopes", "known_error": "In our only test on a metal, Sb, the slope was nearly twice the measured one, while in 14 insulators without moments, half of 62 measured slopes, all under 10 cm⁻¹ per GPa, were met within 0.4."}, "notes": ["A Grüneisen parameter is −d ln ν/d ln V, and a slope is that times the frequency over the bulk modulus, both at zero pressure and 0 K.", "In our tests, two codes' Grüneisen parameters differed by up to 0.15 for lines above 170 cm⁻¹, and mostly by up to 0.4 for those from 90 to 150, and none under 90 was compared.", "The k-points can move a metal's low modes far: in our tests a denser mesh raised one by half in one metal, and made a large imaginary one real in another."], "caution": "Some of these results are doubtful; see the notes after them.", "values": {"highest_mode_slope_cm-1_per_GPa": 5.8, "highest_mode_gruneisen_parameter": 1.21, "least_gruneisen_parameter_of_modes_from_50_cm-1": -0.62, "modes": [{"frequency_cm-1": 192, "symmetry": "T2u", "allowed_in": "neither Raman nor infrared", "gruneisen_parameter": -0.62, "slope_cm-1_per_GPa": -0.5, "kinetic_energy_and_motion": "B 100%"}, {"frequency_cm-1": 253, "symmetry": "T1u", "allowed_in": "infrared", "gruneisen_parameter": 1.63, "slope_cm-1_per_GPa": 1.9, "kinetic_energy_and_motion": "Y 59%, B 41%"}, {"frequency_cm-1": 660, "symmetry": "Eg", "allowed_in": "Raman", "gruneisen_parameter": 1.04, "slope_cm-1_per_GPa": 3.1, "kinetic_energy_and_motion": "B 100%"}, {"frequency_cm-1": 727, "symmetry": "T1u", "allowed_in": "infrared", "gruneisen_parameter": 1.27, "slope_cm-1_per_GPa": 4.1, "kinetic_energy_and_motion": "B 100%"}, {"frequency_cm-1": 779, "symmetry": "T2g", "allowed_in": "Raman", "gruneisen_parameter": 1.25, "slope_cm-1_per_GPa": 4.4, "kinetic_energy_and_motion": "B 100%; stretches B–B"}, {"frequency_cm-1": 829, "symmetry": "T1u", "allowed_in": "infrared", "gruneisen_parameter": 1.32, "slope_cm-1_per_GPa": 4.9, "kinetic_energy_and_motion": "B 100%; stretches B–B"}, {"frequency_cm-1": 956, "symmetry": "A2u", "allowed_in": "neither Raman nor infrared", "gruneisen_parameter": 1.28, "slope_cm-1_per_GPa": 5.5, "kinetic_energy_and_motion": "B 100%; stretches B–B"}, {"frequency_cm-1": 982, "symmetry": "Eg", "allowed_in": "Raman", "gruneisen_parameter": 1.23, "slope_cm-1_per_GPa": 5.4, "kinetic_energy_and_motion": "B 100%; stretches B–B"}, {"frequency_cm-1": 1010, "symmetry": "A1g", "allowed_in": "Raman", "gruneisen_parameter": 1.51, "slope_cm-1_per_GPa": 6.8, "kinetic_energy_and_motion": "B 100%; stretches B–B"}, {"frequency_cm-1": 1055, "symmetry": "T2g", "allowed_in": "Raman", "gruneisen_parameter": 1.21, "slope_cm-1_per_GPa": 5.8, "kinetic_energy_and_motion": "B 100%; stretches B–B"}], "other_modes_as_cm-1_and_gruneisen_parameter": [[459, 1.38], [535, 0.4], [589, 0.03], [677, 0.86], [685, 1.22]], "bulk_modulus_GPa": 223}, "structure": {"cell": {"a": 7.49}, "sites": [["Y", "4a", 0, 0, 0], ["B", "48i", 0.5, 0.1689, 0.1689]], "relaxed_in": "r²SCAN", "starting_structure": "a measured one from the Crystallography Open Database"}, "ground_state": {"method": "r²SCAN", "program": "dft", "energy_above_hull_meV_per_atom": 0, "magnetic_order": "none"}, "notes_on_the_results": {"notes": ["If it's really a metal, free electrons largely hide the infrared lines.", "A separate calculation of its harmonic spectrum, by frozen waves, found no imaginary mode at its own wavevectors."]}, "run_times": {"this_property": ["r²SCAN relaxation in a fixed cell, 3 runs (13 atoms, 1,024 k-points): from 4 s (1 step) to 6 s (3 steps) on 16 vCPUs (AMD EPYC), summing to 15 s.", "r²SCAN DFPT Γ-point phonons with their ground state, 3 runs (13 atoms, 1,024 k-points): 86 s to 2.6 min each on 16 vCPUs, summing to 6.0 min.", "Together these used 1.7 vCPU-hours."]}}